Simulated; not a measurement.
{"material": "amorphous SiO₂/largely crystalline HfO₂ with an oxide layer of 75% Al and 25% Te", "family": "dipole layers between amorphous silica and largely crystalline hafnia", "design": {"dopant": "Al", "codopant": "Te", "share": 25}, "added_cations_1e14_per_cm2": {"Al": 5.44, "Te": 1.81}, "method": "Learned potentials made this structure. NEP89 quenched the two films, and PET-MAD relaxed them, and then, with every mass set to 25 u, melted the middle of the stack at 5000 K, held it at 3200 K for 4.5 ps, cooled it to 1400 K in 9 ps and then to 100 K, and relaxed it. r²SCAN at 500 eV (PAW, Γ point, dipole correction) then relaxed it for up to 12 steps, towards 0.12 eV/Å. Atoms tagged 0 stayed where the potentials put them, and those tagged 2 moved as one body. The undoped stacks' and crystalline oxides' values were calculated beforehand in the DFT code, with the same PAW files. A threshold shift is the vacuum step of a blank, which is the same stack with a layer of HfO₂, less this stack's.", "check_against_measurements": "This method missed its check: for six elements, differences between mean shifts were 0.32 V off, where 0.25 was allowed and predicting no change gives 0.44. That supports a large change's direction, and not its size. The other quantities are unchecked. Measured with Al alone, in other stacks: +40 mV for each 10¹⁴/cm² (Suarez-Segovia et al., IEEE Electron Device Letters), and +0.12 V for 0.56 nm of its oxide (Zheng et al., IEEE Transactions on Electron Devices, 2022). No measured shift was compared for Te.", "limits": "There is no silicon channel, gate metal or fixed charge, and the layer was put at the interface by hand. The potentials have no explicit long-range electrostatics. PET-MAD's energies favour large dipoles more than r²SCAN's do, so it probably exaggerates differences between layers. The slab's free faces can set its gap. The melt's height is fixed by an assumed volume for each oxide, which the added thickness mostly repeats.", "note": "This is one small glass. Its step scatters from glass to glass by 0.6 to 1.2 V, depending on the layer, so only the mean of many is a prediction. A state's shares are as the DFT code divides it among the atoms, and another division would give other shares.", "zero_of_the_shifts": "The blank only adds HfO₂ to HfO₂, which should shift nothing, yet its vacuum step lies 0.26 ± 0.05 V from that of the stack with no layer, for an unknown cause. So the zero of these shifts is unsure by about that much, and those from the blank were mostly more negative than the measured ones. This layer's mean shift is negative from the blank and positive from the stack with no layer, so the calculation doesn't show which way it moves a threshold.", "threshold_shift_of_all_cells_V": {"mean": -0.056, "standard_error": 0.079, "cells": 127, "mean_from_the_stack_with_no_layer": 0.21}, "r2SCAN": {"vacuum_step_hafnia_less_silica_eV": -1.526, "slab_gap_eV": 3.427, "highest_filled_state_shares": {"Si": 0.0, "O": 0.95, "Hf": 0.01, "Al": 0.04, "Te": 0.0}, "lowest_empty_state_shares": {"Si": 0.0, "O": 0.4, "Hf": 0.58, "Al": 0.0, "Te": 0.02}, "threshold_shift_V": -0.876, "largest_force_left_eV_per_angstrom": 0.161, "dopants": {"Al": {"effective_coordination_number": 4.49, "oxygen_bond_angstrom": 1.831, "share_of_its_oxygens_on_Si": 0.14, "share_of_its_oxygens_on_Hf": 0.67}, "Te": {"effective_coordination_number": 3.4, "oxygen_bond_angstrom": 1.928, "share_of_its_oxygens_on_Si": 0.14, "share_of_its_oxygens_on_Hf": 0.57}}, "Si_O_Si_bridges": 46, "oxygens_on_one_Si": 4, "O_O_bonds": 0}, "structure_from_the_learned_potentials": {"cell_angstrom": [10.5, 10.5, 29.0], "elements": "Si O O O O O Si Si Si O O Si O O O O Si O Si O O Si Si O O O Si O O Si O O Si Si O Si O Si O O Si Si Si O O O O O Si O O O O O O O O O Si O O O Si O Si O Si O O O Si O Hf Hf Hf O O O O O O O O O O O O Hf Hf Hf O O Hf Hf Hf O Hf Hf O Hf Hf O O O O O Hf O O O Hf Hf O Hf O O O Hf O Hf O O O O O O O O Hf O O O O O O Hf Hf Hf O Hf O O O O Al O O Al O O O Al Al O Te O O Al O O Al O O O Te", "tags": "111000101110100101011000000101000111100011001001010100101011011010010101222211222112211111121122212121211122111121112212211112222212212122211122111111111111111111111", "positions_angstrom": [[9.637, 5.995, 11.186], [8.985, 5.31, 9.899], [4.087, 10.018, 9.651], [1.648, 9.165, 5.654], [3.771, 7.743, 5.276], [7.476, 1.032, 5.917], [2.581, 2.203, 12.009], [8.667, 5.42, 8.33], [7.766, 6.775, 13.196], [1.385, 3.203, 11.595], [5.429, 3.597, 11.355], [5.131, 8.196, 6.063], [10.347, 9.771, 12.652], [7.151, 5.95, 8.21], [3.136, 3.356, 7.219], [6.632, 7.232, 12.156], [9.757, 3.975, 6.307], [8.7, 5.643, 12.487], [4.71, 3.02, 7.191], [3.508, 1.986, 10.692], [1.953, 4.4, 9.331], [0.182, 9.459, 6.27], [2.316, 7.725, 5.972], [6.136, 0.165, 7.939], [9.752, 8.157, 5.932], [8.655, 4.036, 7.496], [6.038, 0.501, 6.379], [1.916, 9.226, 11.044], [9.465, 2.635, 5.502], [1.851, 4.605, 10.937], [4.958, 1.707, 6.253], [1.26, 6.576, 5.553], [10.224, 6.617, 6.117], [3.457, 8.923, 10.686], [3.542, 2.91, 13.112], [5.039, 2.419, 10.307], [8.74, 8.05, 13.614], [5.891, 5.716, 7.221], [1.317, 1.88, 8.521], [0.708, 3.971, 7.025], [5.702, 10.324, 9.474], [4.38, 4.208, 12.479], [0.189, 0.71, 8.679], [9.818, 6.382, 7.689], [6.605, 9.754, 12.931], [0.458, 9.828, 7.846], [9.933, 0.17, 5.554], [6.004, 1.13, 10.404], [9.016, 1.282, 6.27], [5.062, 5.027, 13.642], [6.062, 6.858, 6.047], [0.078, 0.438, 10.273], [9.345, 1.273, 7.891], [4.539, 5.926, 8.113], [3.486, 7.492, 9.934], [2.402, 7.455, 7.582], [9.75, 7.63, 11.255], [9.585, 5.311, 5.379], [0.903, 10.375, 11.55], [3.262, 5.042, 11.607], [4.741, 8.423, 7.634], [4.429, 8.746, 11.952], [10.145, 8.144, 12.752], [5.104, 2.772, 8.735], [6.066, 8.74, 11.838], [5.697, 9.625, 5.556], [1.774, 3.389, 8.09], [0.679, 5.61, 11.298], [5.662, 4.224, 6.621], [3.68, 10.23, 14.407], [3.788, 7.325, 8.389], [6.443, 9.097, 10.263], [4.39, 4.533, 23.284], [7.89, 9.785, 23.303], [6.14, 1.868, 22.188], [7.89, 0.753, 21.91], [2.651, 2.162, 20.114], [8.231, 9.135, 16.048], [6.141, 8.491, 23.672], [4.391, 3.28, 21.7], [7.894, 8.534, 21.717], [3.994, 10.484, 19.065], [1.309, 10.38, 19.08], [6.138, 5.68, 23.717], [6.136, 0.434, 23.724], [4.243, 2.349, 18.114], [7.625, 7.07, 17.861], [0.823, 8.502, 19.508], [4.462, 8.693, 19.644], [9.66, 5.933, 18.164], [6.134, 7.259, 20.056], [4.39, 0.752, 21.902], [8.388, 2.706, 16.066], [1.11, 3.714, 19.647], [4.389, 9.787, 23.299], [0.889, 0.754, 21.903], [0.89, 4.534, 23.29], [7.926, 3.416, 19.414], [4.392, 8.532, 21.716], [5.775, 0.967, 18.35], [7.888, 4.532, 23.288], [0.806, 4.779, 17.742], [2.64, 0.437, 23.72], [6.052, 4.702, 19.079], [6.154, 2.249, 20.07], [1.112, 2.32, 18.19], [2.641, 7.122, 22.197], [9.636, 3.241, 23.663], [9.51, 2.056, 20.008], [2.505, 0.575, 16.819], [4.379, 3.587, 19.647], [10.133, 0.875, 18.506], [9.643, 8.493, 23.673], [7.829, 8.451, 19.591], [9.596, 7.24, 19.978], [8.453, 4.343, 17.644], [7.89, 6.008, 21.904], [9.639, 1.871, 22.192], [0.755, 9.409, 15.326], [9.641, 7.124, 22.198], [2.642, 5.681, 23.718], [2.656, 7.79, 20.033], [9.367, 9.623, 19.122], [5.641, 8.424, 15.217], [0.676, 7.476, 17.835], [2.641, 3.241, 23.655], [0.885, 3.28, 21.706], [9.641, 0.436, 23.724], [2.64, 1.87, 22.186], [7.889, 3.281, 21.703], [6.412, 9.807, 19.419], [9.64, 5.681, 23.718], [0.891, 6.005, 21.904], [9.569, 6.607, 16.119], [0.89, 8.531, 21.716], [9.379, 10.292, 15.045], [0.89, 9.788, 23.299], [6.14, 7.123, 22.196], [6.139, 3.239, 23.657], [0.962, 7.295, 15.625], [9.71, 4.618, 19.788], [7.676, 1.912, 17.958], [4.391, 6.006, 21.899], [2.64, 8.493, 23.67], [6.02, 5.032, 15.082], [1.814, 5.469, 15.368], [2.878, 8.09, 15.97], [7.997, 7.426, 16.022], [7.279, 6.325, 14.696], [5.336, 5.919, 16.456], [2.789, 4.751, 19.608], [2.674, 1.123, 18.458], [2.476, 9.875, 15.652], [1.789, 0.882, 12.442], [1.378, 3.809, 16.159], [10.161, 3.58, 15.474], [9.77, 0.983, 16.593], [5.97, 6.276, 18.245], [0.734, 7.365, 13.596], [5.582, 0.123, 16.656], [4.518, 7.542, 16.243], [8.346, 1.366, 14.565], [4.78, 7.641, 17.995], [6.778, 3.562, 15.453], [5.548, 10.318, 14.707]]}, "structure_after_r2SCAN": {"cell_angstrom": [10.5, 10.5, 29.0], "elements": "Si O O O O O Si Si Si O O Si O O O O Si O Si O O Si Si O O O Si O O Si O O Si Si O Si O Si O O Si Si Si O O O O O Si O O O O O O O O O Si O O O Si O Si O Si O O O Si O Hf Hf Hf O O O O O O O O O O O O Hf Hf Hf O O Hf Hf Hf O Hf Hf O Hf Hf O O O O O Hf O O O Hf Hf O Hf O O O Hf O Hf O O O O O O O O Hf O O O O O O Hf Hf Hf O Hf O O O O Al O O Al O O O Al Al O Te O O Al O O Al O O O Te", "tags": "111000101110100101011000000101000111100011001001010100101011011010010101222211222112211111121122212121211122111121112212211112222212212122211122111111111111111111111", "positions_angstrom": [[9.723, 6.025, 11.134], [9.06, 5.3, 9.875], [4.08, 10.012, 9.657], [1.648, 9.165, 5.654], [3.771, 7.743, 5.276], [7.476, 1.032, 5.917], [2.576, 2.26, 12.017], [8.667, 5.42, 8.33], [7.792, 6.622, 13.101], [1.412, 3.292, 11.594], [5.45, 3.55, 11.376], [5.131, 8.196, 6.063], [10.245, 9.884, 12.593], [7.151, 5.95, 8.21], [3.136, 3.356, 7.219], [6.644, 7.13, 12.088], [9.757, 3.975, 6.307], [8.799, 5.567, 12.401], [4.71, 3.02, 7.191], [3.503, 1.972, 10.717], [1.999, 4.405, 9.324], [0.182, 9.459, 6.27], [2.316, 7.725, 5.972], [6.136, 0.165, 7.939], [9.752, 8.157, 5.932], [8.655, 4.036, 7.496], [6.038, 0.501, 6.379], [1.956, 9.29, 11.121], [9.465, 2.635, 5.502], [1.927, 4.674, 10.92], [4.958, 1.707, 6.253], [1.26, 6.576, 5.553], [10.224, 6.617, 6.117], [3.473, 8.92, 10.706], [3.532, 2.95, 13.129], [5.042, 2.394, 10.307], [8.687, 7.948, 13.556], [5.891, 5.716, 7.221], [1.317, 1.88, 8.521], [0.708, 3.971, 7.025], [5.696, 10.296, 9.457], [4.438, 4.207, 12.508], [0.189, 0.71, 8.679], [9.818, 6.382, 7.689], [6.779, 9.705, 12.732], [0.458, 9.828, 7.846], [9.933, 0.17, 5.554], [5.998, 1.096, 10.399], [9.016, 1.282, 6.27], [5.162, 4.971, 13.69], [6.062, 6.858, 6.047], [0.09, 0.45, 10.267], [9.345, 1.273, 7.891], [4.539, 5.926, 8.113], [3.449, 7.501, 9.93], [2.402, 7.455, 7.582], [9.709, 7.668, 11.223], [9.585, 5.311, 5.379], [0.907, 10.426, 11.55], [3.343, 5.065, 11.615], [4.741, 8.423, 7.634], [4.481, 8.702, 11.939], [10.059, 8.242, 12.708], [5.104, 2.772, 8.735], [6.111, 8.652, 11.758], [5.697, 9.625, 5.556], [1.774, 3.389, 8.09], [0.79, 5.741, 11.234], [5.662, 4.224, 6.621], [4.459, 10.493, 14.291], [3.788, 7.325, 8.389], [6.428, 9.022, 10.174], [4.801, 5.075, 23.045], [8.301, 10.327, 23.063], [6.551, 2.41, 21.948], [8.301, 1.295, 21.67], [3.069, 2.672, 19.864], [8.85, 9.635, 15.505], [6.552, 9.033, 23.432], [4.802, 3.822, 21.46], [8.305, 9.077, 21.477], [4.416, 11.002, 18.816], [1.704, 10.884, 18.819], [6.549, 6.222, 23.477], [6.548, 0.976, 23.484], [4.67, 2.847, 17.853], [8.005, 7.59, 17.633], [1.22, 9.014, 19.258], [4.873, 9.213, 19.405], [9.973, 6.463, 17.881], [6.546, 7.766, 19.835], [4.801, 1.294, 21.663], [8.794, 3.148, 15.863], [1.487, 4.222, 19.394], [4.8, 10.329, 23.06], [1.3, 1.296, 21.663], [1.301, 5.076, 23.05], [8.336, 3.92, 19.191], [4.803, 9.074, 21.476], [6.197, 1.459, 18.098], [8.299, 5.075, 23.048], [1.149, 5.278, 17.493], [3.051, 0.979, 23.481], [6.498, 5.197, 18.949], [6.559, 2.736, 19.821], [1.539, 2.814, 17.942], [3.052, 7.665, 21.957], [10.047, 3.783, 23.423], [9.991, 2.606, 19.803], [3.017, 1.022, 16.547], [4.77, 4.078, 19.398], [10.511, 1.399, 18.294], [10.054, 9.035, 23.433], [8.232, 8.964, 19.346], [9.998, 7.773, 19.74], [8.809, 4.815, 17.387], [8.302, 6.55, 21.665], [10.05, 2.413, 21.952], [1.369, 9.876, 15.022], [10.052, 7.666, 21.958], [3.053, 6.224, 23.478], [3.058, 8.328, 19.782], [9.763, 10.134, 18.843], [6.405, 8.582, 15.237], [1.058, 7.98, 17.579], [3.052, 3.783, 23.415], [1.296, 3.823, 21.466], [10.052, 0.978, 23.484], [3.051, 2.412, 21.946], [8.3, 3.823, 21.463], [6.812, 10.323, 19.217], [10.051, 6.223, 23.478], [1.302, 6.548, 21.664], [9.882, 7.127, 15.886], [1.301, 9.074, 21.476], [10.045, 10.903, 14.753], [1.301, 10.33, 23.059], [6.552, 7.666, 21.956], [6.55, 3.781, 23.417], [1.336, 7.796, 15.452], [10.071, 5.152, 19.531], [8.221, 2.323, 17.807], [4.802, 6.548, 21.659], [3.051, 9.036, 23.43], [6.16, 5.078, 15.134], [2.205, 5.983, 15.165], [3.387, 8.474, 15.722], [8.272, 7.936, 15.541], [7.453, 6.226, 14.625], [5.587, 6.173, 16.421], [3.179, 5.244, 19.35], [3.083, 1.613, 18.188], [3.102, 10.272, 15.43], [1.718, 0.972, 12.488], [1.726, 4.33, 15.916], [10.516, 4.14, 15.226], [10.257, 1.544, 16.359], [6.396, 6.764, 18.11], [0.796, 7.672, 13.494], [6.158, 0.438, 16.477], [4.971, 7.839, 16.078], [8.91, 1.914, 14.269], [5.208, 8.113, 17.795], [6.936, 3.616, 15.549], [6.313, 10.523, 14.563]]}, "run_times": ["melt and quench of 2 cells with the learned potential PET-MAD, 64 runs (165 atoms): 1,908 to 4,987 s each on 4 vCPUs (AMD EPYC, Intel Xeon).", "r²SCAN relaxation, 128 runs (165 atoms): 108 to 736 s each on 16 vCPUs (AMD EPYC, Intel Xeon).", "HSE06 single point, 4 runs (165 atoms): 373 to 729 s each on 16 vCPUs (AMD EPYC, Intel Xeon)."]}